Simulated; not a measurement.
{"formula": "Ca3Si2As4", "space_group": "P2_1/c", "property": "electronic permittivity and Born charges", "method": {"name": "HSE06 perturbation theory, with the ions held, on the structure from r²SCAN", "program": "dft", "known_error": "In our tests of HSE06 on 19 crystals without moments, the electronic permittivity was typically 2% from the measured one, and at worst 35% too low."}, "notes": ["The structure's stability wasn't tested in HSE06.", "The remaining notes are on the crystal's structure and ground state.", "The gap in r²SCAN is typically 20 to 30% too narrow, by our tests."], "caution": "Some of these results are doubtful; see the notes after them.", "structure": {"cell": {"a": 7.284, "b": 17.683, "c": 7.15, "beta": 111.64}, "sites": [["Ca", "4e", 0.2192, 0.1838, 0.0129], ["Ca", "4e", 0.2548, 0.0602, 0.5114], ["Ca", "4e", 0.2612, 0.5594, 0.5027], ["Si", "4e", 0.2121, 0.6295, 0.0297], ["Si", "4e", 0.3153, 0.7402, 0.9202], ["As", "4e", 0.0081, 0.5616, 0.7521], ["As", "4e", 0.0385, 0.687, 0.2228], ["As", "4e", 0.4966, 0.1972, 0.7716], ["As", "4e", 0.4977, 0.5678, 0.2417]], "relaxed_in": "r²SCAN", "starting_structure": "a measured one from the Crystallography Open Database"}, "values": {"electronic_permittivity": null, "refractive_index": null, "principal_refractive_indices": null, "birefringence": null, "reflectance_below_the_gap": null, "electronic_polarisability_Å3_per_formula_unit": null, "electronic_permittivity_tensor": null, "born_charges_e": null}, "ground_state": {"method": "r²SCAN", "program": "dft", "energy_above_hull_meV_per_atom": 0, "magnetic_order": "none"}, "notes_on_the_results": {"notes": ["Those differ slightly, which adds to the error of any difference between the runs, and can by itself fail a check.", "The numbers that follow are only as calculated, and are too unsure to count as results. The response to a field didn't converge with the k-points of our usual mesh, and no finer one was run.", "Electronic permittivity ε∞, with the ions held: 8.32 along b, and from 8.18 to 9.13 in the plane of a and c, with a mean of 8.54. Well below the gap and above the vibrations, the mean gives a refractive index of 2.923, and the birefringence is 0.161.", "Born charges in e, as means over directions, with their range over an element's sites: Ca +2.32 to +2.43, Si +1.59 to +1.72, As −2.84 to −2.31.", "Where the gap without exact exchange is narrow or closed, as it is here, HSE06's electronic permittivity can be far off.", "The remaining notes are on the crystal's structure and ground state.", "Learned potentials relaxed some other structures of this formula and put them higher, and DFT didn't calculate them, so one may still be lower."]}, "run_times": {"this_property": ["HSE06 single point (36 atoms, 10 k-points): 2.0 min on 16 vCPUs (Intel Xeon).", "HSE06 DFPT permittivity and Born charges with their ground state (36 atoms, 10 k-points): 1.7 h on 32 vCPUs (Intel Xeon).", "r²SCAN DFPT permittivity and Born charges with their ground state (36 atoms, 10 k-points): 6.6 min on 16 vCPUs (Intel Xeon).", "r²SCAN DFPT permittivity and Born charges with their ground state (36 atoms, 30 k-points, further k-points of its own for the field's response): 5.5 min on 16 vCPUs (Intel Xeon).", "Together these used 58 vCPU-hours."]}}